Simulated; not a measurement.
{"step": "RuCp2* + O* → Ru(Cp)* + cyclo[CH(O)CHCHCHCH]*", "abbreviations": {"Cp": "cyclopentadienyl, C5H5"}, "face": "Ru(10-15)", "about": "Part of a network of reactions for the thermal atomic layer deposition of Ru on itself. The slab was cut from the crystal at rev-vdW-DF2's lattice (a = 2.711, c = 4.276 Å), and is 7.2 Å thick, with its lowest 50% of atoms held. It has narrow (0001) terraces, between steps of both close-packed sorts. In rev-vdW-DF2's tests of this slab with Cl, CO and an adatom, a finer k-mesh than the energies' moved an energy of adsorption by up to 0.01 eV (0.6%), a wider cell (where the site was the same) by 0.01 eV (0.6%), and more held layers by 0.13 eV (7.0%), where the percentages are of those energies' mean size.", "method": "Plane-wave PAW DFT in our DFT code. rev-vdW-DF2 made the structures and vibrations, from starts that learned potentials proposed, and r²SCAN+rVV10, optB88-vdW and RPBE are single points on those structures. optB88-vdW is close kin to rev-vdW-DF2, so their agreement shows little, and RPBE has no dispersion, so it binds large fragments too weakly. A star marks what is adsorbed. Each fragment is alone in its cell on a clean face, where a film that grows is crowded and rough. Energies are electronic, with no zero-point energy unless they say so. The slab is Ru100, with its lowest 50 atoms held, in a cell of 1.69 nm² by 25 Å, with a dipole correction. Its k-mesh is 2×2 shifted for structures and 2×2 shifted for energies, which are extrapolated from a Gaussian smearing of 0.2 eV. Each energy had a search for lower electronic states. rev-vdW-DF2's also tested for a magnet, and the other methods have spin only where it found one. Wavenumbers are with the slab held still, so by the reduced mass the stretch of a bond to one of its atoms is too low, by up to about half where that atom is much the lighter. Reactants and products are each at their lowest found, and apart, from runs that aren't among those timed here. For a metal complex that any cycle doses, a whole silane, H2, O2, O3 and N2O, that is only among the forms in which it lands from the gas. Atoms count as bonded within 1.22 times the sum of their covalent radii plus 0.1 Å, and hollows of different stacking aren't told apart.", "search": "The learned potential PET-MAD began 64 scans, and refined the lowest, which it also tried at 24 other places. Another learned potential climbed from 32 copies of the lowest tops. DFT tried 1 of the lowest paths, and a lower one may exist. Moves between sites and conformers are taken to be faster than the step. One calculator jumped between all these structures, which is the likely cause of any warning on its trajectory's energy.", "known_errors": ["Against 15 barriers of small molecules on Ru, Rh, Ir and NiAl, derived from measurements (three are those of functionals that match molecular beams, one of them RPBE), the mean absolute error was 0.41 eV (46% of the mean size) in rev-vdW-DF2, 0.50 (55%) in r²SCAN+rVV10, 0.35 (39%) in optB88-vdW and 0.16 (18%) in RPBE. On average rev-vdW-DF2 put the 7 from the gas 0.56 eV (77%) too low, the 5 splittings on the surface 0.29 eV (31%) too low and the 3 recombinations 0.28 eV (22%) too high. In rev-vdW-DF2, 29 differences between them of over 0.2 eV (0.87 on average) were 58% off, and 86% had the right sign. So rev-vdW-DF2 missed our pass mark (0.2 eV and 25%, with differences under 50% off and 85% right in sign). RPBE met it. Trends between faces are barely tested. No measured case had a halogen, a precursor or a large ligand, or was on Mo or a silicide.", "In all 26 whole reactions that were checked against tabulated enthalpies (of metal halides, carbonyls and RuO₄), all four methods put the way from the gaseous precursor to the film too far uphill, by a mean 1.6 to 1.9 eV a molecule (47% to 57% of the mean size). Their spread doesn't show this error, and how it's shared among the steps is unknown.", "A random 162 steps were searched again on PET-MAD alone, about three times as hard and from another seed. In rev-vdW-DF2 its top was over 0.1 eV lower (about 14% of a typical barrier) in 24, and that much higher in 11. Only 10 of the lower ones were converged saddles that lead to the products, and those were at most 0.5 eV lower.", "As a test of the program alone, VASP made r²SCAN+rVV10 single points on the same structures for 1099 steps of smaller fragments without spin. Its barriers differed from our DFT code's by a mean 0.004 eV (0.6% of their mean size), and by at most 0.03."], "outcome": "On the lowest proposed path DFT couldn't converge this step's saddle, so the barrier is only an estimate, which may be too high or too low. The top is no stationary point: DFT relaxed it with its reacting coordinates held where PET-MAD's path was highest, and with springs on any other bond within the adsorbate that was about to part. Its distances from the slab were held too, as a first relaxation slid away from that point or was otherwise unsound. ", "reaction_energy_eV": {"rev-vdW-DF2": -0.33, "r²SCAN+rVV10": -0.34, "optB88-vdW": -0.36, "RPBE": -0.73, "range": "0.40 eV, 91% of their mean size (0.03 eV without RPBE)", "signs": "agree"}, "in_rev-vdW-DF2": {"apart": {"RuCp2*": "Ru to 5 Ru; C to 1 Ru (×6)", "O*": "O to 2 Ru", "Ru(Cp)*": "Ru to 5 Ru; C to 1 Ru (×4)", "cyclo[CH(O)CHCHCHCH]*": "O to 1 Ru; C to 1 Ru (×4)"}, "at_the_top": {"bonds_to_the_slab_Å": {"Ru1–Ru(s)": [2.53, 2.59, 2.68, 2.69, 2.73], "C2–Ru(s)": [2.22, 2.28], "H3–Ru(s)": [1.98], "C10–Ru(s)": [2.3], "C12–Ru(s)": [2.19], "C14–Ru(s)": [2.22], "C18–Ru(s)": [2.25], "C20–Ru(s)": [2.53], "O22–Ru(s)": [2.0]}, "own_bonds_Å": {"C2–H3": 1.15, "Ru1–C4": 2.28, "C2–C4": 1.5, "Ru1–C6": 2.18, "C4–C6": 1.43, "Ru1–C8": 2.46, "C6–C8": 1.42, "C2–C10": 1.45, "C8–C10": 1.44, "C12–C14": 1.45, "C14–C16": 1.43, "C16–C18": 1.41, "C12–C20": 1.54, "C18–C20": 1.53, "C20–O22": 1.42}, "bader_charge_e": -0.92, "bader_charges_e": {"Ru1": 0.23, "C2": -0.21, "C4": -0.1, "C6": -0.12, "C8": -0.09, "C10": -0.12, "C12": -0.16, "C14": -0.13, "C16": -0.05, "C18": -0.15, "C20": 0.51, "O22": -0.95}, "work_function_eV": {"clean": 4.87, "with_it": 4.17}, "d_band_centre_of_the_bonded_atoms_when_clean_eV": -1.41, "largest_move_of_a_slab_atom_Å": 0.15, "wavenumbers_cm-1": "44i 71 93 103 129 142 158 167 175 190 213 270 282 321 339 403 460 511 534 549 578 683 694 705 719 755 759 762 771 828 836 854 864 886 897 926 941 966 982 1015 1027 1035 1037 1045 1058 1157 1168 1220 1225 1234 1285 1311 1343 1349 1371 1382 2381 2840 2960 2982 3068 3094 3099 3101 3132 3141"}}, "notes": ["Whatever has over nine atoms other than H is in a wider cell than the rest. Each energy is taken against its own cell's clean slab."], "notes_on_the_results": {"doubts": ["Ru(Cp)* has a ring that lies on the slab, and holds its Ru by only one carbon, so it's well on the way to splitting."]}, "run_times": ["a search for a fragment's poses with the learned potential PET-MAD (121 atoms): 1,152 s on 16 vCPUs (AMD EPYC).", "a search for a step's saddles with the learned potential PET-MAD (122 atoms): 8,091 s on 16 vCPUs (Intel Xeon).", "rev-vdW-DF2 search for a saddle and its ends in our DFT code, with the learned potential PET-MAD choosing the steps (122 atoms): 3,482 s on 16 vCPUs (Intel Xeon).", "rev-vdW-DF2 relaxation of a slab in our DFT code (100 atoms): 60 s on 16 vCPUs (AMD EPYC).", "rev-vdW-DF2 single point on a slab in our DFT code, with a search for lower electronic states, 3 runs (100 to 122 atoms): 44 to 1,883 s each on 16 vCPUs (AMD EPYC, Intel Xeon).", "r²SCAN+rVV10 single point on a slab in our DFT code, with a search for lower electronic states, 2 runs (100 to 122 atoms): 226 to 969 s each on 16 vCPUs (AMD EPYC, Intel Xeon).", "optB88-vdW single point on a slab in our DFT code, with a search for lower electronic states, 2 runs (100 to 122 atoms): 54 to 136 s each on 16 vCPUs (AMD EPYC, Intel Xeon).", "RPBE single point on a slab in our DFT code, with a search for lower electronic states, 2 runs (100 to 122 atoms): 59 to 191 s each on 16 vCPUs (Intel Xeon).", "searches for saddles and their ends with a learned potential, and not DFT (122 atoms): 33 s on one shared H100.", "rev-vdW-DF2 relaxation of a held top in our DFT code, with the learned potential PET-MAD choosing the steps (122 atoms): 194 s on 16 vCPUs (Intel Xeon).", "rev-vdW-DF2 force constants of an adsorbate by finite differences in our DFT code, 4 runs (122 atoms): 1,444 to 7,587 s each on 16 vCPUs (AMD EPYC, Intel Xeon)."]}